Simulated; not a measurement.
{"formula": "BaPd2S4", "space_group": "P2_1/m", "property": "point defect", "of": {"defect": "Br on S's site", "site": ["S", "2e", 0.7964, 0.25, 0.5094]}, "method": {"name": "HSE06 supercell at one k-point, with the atoms held where r²SCAN left them after a search in PBEsol, and corrected for its size", "program": "VASP 6.6.1, with our DFT code for the band gap and the permittivities, and pydefect 0.10.1 for the correction", "known_error": "Twenty donors' levels were 0.13 eV from measured ones on average, but the eight deeper than 0.1 eV were 0.3 off and the worst 1.2."}, "notes": ["Only the nearest neighbours are listed, so longer bonds may be left out."], "values": {"host_band_gap_eV": 1.78, "stable_charges": [1, 0, -1], "transition_levels": [{"charges": "+1/0", "above_valence_band_eV": 0.7, "below_conduction_band_eV": 1.08}, {"charges": "0/-1", "above_valence_band_eV": 1.3, "below_conduction_band_eV": 0.49}]}, "structure": {"cell": {"a": 6.753, "b": 6.82, "c": 7.269, "beta": 110.05}, "sites": [["Ba", "2e", 0.285, 0.25, 0.4945], ["Pd", "2a", 0, 0, 0], ["Pd", "2e", 0.517, 0.25, 0.0109], ["S", "2e", 0.0263, 0.25, 0.7876], ["S", "2e", 0.7964, 0.25, 0.5094], ["S", "4f", 0.3675, 0.0046, 0.1443]], "relaxed_in": "r²SCAN", "starting_structure": "a calculated one from the Materials Project"}, "ground_state": {"method": "r²SCAN", "program": "our DFT code", "energy_above_hull_meV_per_atom": 0, "magnetic_order": "none"}, "notes_on_the_results": {"notes": ["Charges from +1 to −1 were calculated, in a supercell of 56 atoms whose images lie 10.5 Å apart. There, at one mean-value k-point, away from Γ, VASP relaxed 13 defect structures with PBEsol, and then, with r²SCAN, the best at each charge that the defect held. A relaxation stops, often at its first step in the second functional, once it is predicted to gain under 4 meV more in the first or 8 meV in the second, and that gain is counted. One that runs out of steps may have up to 50 meV left. The size correction (after Kumagai and Oba) uses a static permittivity of 12.5 to 15.5 by axis. Of three sites it is on the one that is lowest at a charge of +1, by 0.65 and 1.07 eV in PBEsol. Its other charges were started only there, and on another site its levels may differ.", "VASP then ran HSE06 on three of the defect's structures and on the perfect cell, with the atoms held. Those are the states that were stable in r²SCAN or might become so, and the hybrid hasn't tested any other charge. The valence-band top is the perfect cell's highest level, moved by r²SCAN's step from its k-point to the true top, and the gap of 1.8 eV is HSE06's by our DFT code.", "As the Fermi level rises through the gap, the defect's charge goes from +1 to 0, then −1. (+1/0) lies 0.70 eV above the valence-band top and 1.08 eV below the conduction-band bottom. (0/−1) lies 1.30 eV above the valence-band top and 0.49 eV below the conduction-band bottom.", "Counting from the valence-band top, the study from r²SCAN's energies, in the same gap, has (+1/0) at 0.86 eV; (0/−1) at 1.37 eV.", "At a charge of +1, it has 1 S at 2.65 Å and 1 Pd at 3.09 Å, where S had 1 S at 2.09 Å, and lies 0.4 Å off the site. At a charge of 0, with one unpaired electron and 53% of the atoms' spin on one S, it has 1 Pd at 2.95 Å, 3 S at 2.95 to 3.38 Å and 3 Ba at 3.27 to 3.54 Å, where S had 1 S at 2.09 Å and 3 Ba at 3.34 to 3.45 Å, and lies 0.7 Å off the site. At a charge of −1, it has 1 Pd at 2.83 Å, 3 S at 3.06 to 3.37 Å and 1 Ba at 3.15 Å, where S had 1 S at 2.09 Å and 1 Ba at 3.34 Å, and lies 1.0 Å off the site.", "The remaining notes are on the crystal's structure and ground state.", "At its size, the gap in r²SCAN is typically 20 to 40% too narrow, by our tests, and can be under half the real one."]}, "run_times": {"this_property": ["Our DFT code, r²SCAN single point (14 atoms, 36 k-points): 8 s on 4 vCPUs (AMD EPYC).", "Our DFT code, HSE06 single point with band energies (14 atoms, 48 k-points, bands at 3 k-points): 3.5 min on 16 vCPUs (AMD EPYC).", "Our DFT code, r²SCAN single point with band energies (14 atoms, 72 k-points, bands at 4 k-points): 13 s on 4 vCPUs (AMD EPYC).", "Our DFT code, r²SCAN DFPT Γ-point phonons, permittivity and Born charges with their ground state (14 atoms, 72 k-points, further k-points of its own for the field's response): 58 s on 16 vCPUs (AMD EPYC).", "pydefect, finite-size charge corrections, 14 runs: 2 to 3 s each on 4 vCPUs (AMD EPYC), summing to 29 s.", "Its runs, timed or not, include those on the perfect crystal, and the semilocal search for the defect's structures."]}}